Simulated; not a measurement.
{"formula": "Sr4AgIn3", "space_group": "P4/mmm", "property": "orbital make-up of the electronic states", "method": {"name": "r²SCAN, with Löwdin's projections of the states", "program": "our DFT code", "known_error": "In our tests on 61 crystals, our DFT code and VASP agreed within 0.05 eV on a centre and 1 point on a share nine times in ten, but another choice of orbitals often changes a share by 10 to 60% of itself, and typically moves a centre by 0.1 eV, or by 0.3 for an early metal's d and 0.7 for a metal's p."}, "notes": ["Our DFT code projects the states on free atoms' orbitals, made orthogonal by Löwdin's method, and our own script averages over energy, so counts and shares are approximate.", "A shell's centre is the mean energy of the middle 80% of its filled states, over all its element's atoms, and its marks are the means around their 10% and 90% points. Its count includes its share of the bonds, so a formally empty shell has one too.", "Energies are from the Fermi level, and states are counted down to −12 eV, or −17 for In 5s and In 5p. A shell may have gaps between its marks, so its centre is a mean and needn't be a level. Weight in a distant band can pull a mark far out, and the centre too.", "Densities of states are of both spins, and are converged to about 5%, except beside narrow peaks and in dips. Those at the Fermi level are averaged over about 0.1 eV, so beside a steep edge they take in its tail.", "The rest of the states lies in shells that aren't named, such as most elements' outer s, or in no orbital, as between the atoms. Most metals' empty p shells aren't projected on, so their neighbours' counts and shares take in part of that weight.", "The empty d shell of Sr is projected on for the shares, and not for the counts.", "The d shell of Sr is wide enough to take in part of the neighbours' states, so its weight at the Fermi level can be too high.", "These states are calculated without spin–orbit coupling, which would split In 5p."], "structure": {"cell": {"a": 3.99, "c": 16.353}, "sites": [["Sr", "2g", 0, 0, 0.1195], ["Sr", "2g", 0, 0, 0.3741], ["Ag", "1c", 0.5, 0.5, 0], ["In", "1d", 0.5, 0.5, 0.5], ["In", "2h", 0.5, 0.5, 0.2476]], "relaxed_in": "r²SCAN", "starting_structure": "a calculated one from the Alexandria database"}, "values": {"filled_shells": {"Ag 4d": {"electrons_per_atom": 9.9, "centre_eV": -4.68, "lower_mark_eV": -4.8, "upper_mark_eV": -4.5}, "In 5s": {"electrons_per_atom": 1.6, "centre_eV": -5.13, "lower_mark_eV": -6.2, "upper_mark_eV": -2.8}, "In 5p": {"electrons_per_atom": 2.7, "centre_eV": -1.17, "lower_mark_eV": -3.3, "upper_mark_eV": -0.2}}, "states_at_the_fermi_level_per_eV_per_atom": 0.55, "mean_states_per_eV_per_atom_in_ranges_from_the_fermi_level": {"−1.5 to 0 eV": 0.65, "−0.3 to 0 eV": 0.67, "0 to 0.3 eV": 0.51, "0 to 1.5 eV": 0.53}, "shares_at_the_fermi_level_percent": {"In 5p": 44, "Sr 4d": 41, "In 5s": 2, "Ag 4d": 1, "the rest": 12}, "states_at_the_fermi_level_per_eV_per_atom_of_its_element": {"Sr 4d": 0.45, "Ag 4d": 0.026, "In 5s": 0.034, "In 5p": 0.64}}, "ground_state": {"method": "r²SCAN", "program": "our DFT code", "energy_above_hull_meV_per_atom": 39, "magnetic_order": "none"}, "notes_on_the_results": {"notes": ["Within 1.5 eV of the Fermi level the density of states, per eV and atom and averaged over about 0.1 eV, is highest (0.77) at −0.90 eV. Within 1.5 eV of the Fermi level it is lowest (0.44) at −0.60 eV."]}, "run_times": {"this_property": ["Our DFT code, r²SCAN single point with density of states, 2 runs (8 atoms, 243 k-points, 1,156-point k-mesh for the density of states): 20 to 29 s each on 16 vCPUs (Intel Xeon).", "Of these, the runs added for the analysis of the shells (methods run: r²SCAN) used 7.7 vCPU-minutes.", "Of these, the runs added for the analysis of the Fermi level (methods run: r²SCAN) used 5.3 vCPU-minutes.", "A calculation may also rest on runs that weren't added for it."]}}